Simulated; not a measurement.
{"formula": "Na2CuAsS4", "space_group": "I-4", "property": "refractive index and optical absorption", "method": {"name": "r²SCAN by independent particles, moved to HSE06's gap, without excitons, local fields, phonons or spin–orbit coupling", "program": "dft", "known_error": "In our tests on 54 crystals with direct gaps over 1.2 eV, it missed the refractive index measured below the gap by 3% on average, while Abbe numbers were about a quarter too high, and absorption near the edge was often only half the measured."}, "notes": ["Local fields, which are strong in a molecule or a molecular ion, would lower the index most along its bonds, and can halve the birefringence.", "The onsets share the error of HSE06's gap. In our tests on 80 compounds of Cu or Ag, HSE06 missed the measured gap by 0.35 eV on average, and was usually too narrow.", "The remaining notes are on the crystal's structure and ground state.", "r²SCAN puts Cu's and Ag's filled d levels too high, so such a compound's gap is typically 0.6 to 1.1 eV too narrow, and can close."], "values": {"refractive_index_at_long_wavelengths": 2.37, "electronic_permittivity": 5.6, "refractive_index_at_589_nm": 2.67, "refractive_index_at_589_nm_by_polarisation": {"across c": 2.7, "along c": 2.6}, "birefringence_at_long_wavelengths": 0.096, "birefringence_at_589_nm": 0.102, "abbe_number": null, "onset_of_direct_absorption_at_1_per_μm_eV": 2.44, "onset_above_band_gap_eV": 0.05, "onset_of_direct_absorption_at_10_per_μm_eV": 2.55, "direct_absorption_at_589_nm_per_μm": 0, "efficiency_of_an_ideal_solar_cell_0.5_μm_thick_by_direct_absorption_percent": 13.7}, "structure": {"cell": {"a": 6.449, "c": 8.512}, "sites": [["Na", "2a", 0, 0, 0], ["Na", "2c", 0, 0.5, 0.25], ["Cu", "2b", 0, 0, 0.5], ["As", "2d", 0, 0.5, 0.75], ["S", "8g", 0.1729, 0.271, 0.6103]], "relaxed_in": "r²SCAN", "starting_structure": "a calculated one from the Alexandria database"}, "ground_state": {"method": "r²SCAN", "program": "dft", "energy_above_hull_meV_per_atom": 28, "magnetic_order": "none"}, "notes_on_the_results": {"notes": ["Every transition is moved up by 0.82 eV, which makes the least direct gap 2.39 eV, as in HSE06. That is also its band gap.", "The transition across r²SCAN's least direct gap, at Γ, is allowed: its Kane energy 2|p|²/m is 1.07 eV, as a mean over polarisations (0.00 across c and 3.2 along c).", "Some polarisation reaches 1 per μm at 2.39 eV, and at 2.48 eV all of them do, a spread of 0.09 eV. By axis, it is first reached at 2.48 eV across c and 2.39 eV along c.", "Up to 9 eV, the mean ε₂, smoothed by 0.1 eV, has 5 peaks, of which the lowest in energy and the most prominent are 6.6 at 2.7 eV, 3.7 at 3.3 eV, 7.7 at 4.9 eV and 7.5 at 7.8 eV.", "The mean index rises by 0.7832 from 656 to 486 nm, for an Abbe number of 2.1, which doesn't count, since the crystal absorbs at or near those wavelengths.", "Sunlight (AM1.5G) offers 7.6 mA/cm² above the band gap of 2.39 eV, of which a film 500 nm thick on a mirror, with no reflection at its front, absorbs 7.1. With only the radiative loss of a perfect absorber with that gap, a film's efficiency would be 13.7%."]}, "run_times": {"this_property": ["HSE06 single point with band energies (8 atoms, 4×4×4 k-mesh, bands at 3 k-points): 15 s on 16 vCPUs (Intel Xeon).", "r²SCAN single point with independent-particle optics (8 atoms, 108 k-points, 72 bands, k·p interpolation between the k-points): 32 s on 4 vCPUs (Intel Xeon).", "r²SCAN single point with independent-particle optics (8 atoms, 108 k-points, 1 k-point for the optics, 14 empty bands): 16 s on 4 vCPUs (Intel Xeon).", "Together these used 7.2 vCPU-minutes."]}}